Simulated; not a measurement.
{"formula": "Mg2Pd3P2", "space_group": "C2/m", "property": "electric field gradients and quadrupole couplings", "method": {"name": "r²SCAN", "program": "dft", "known_error": "In our tests on 74 crystals, 83 quadrupole couplings of various elements lay typically 10% from the measured ones, and within 25% four times in five, though small ones can be far off."}, "notes": ["The gradients are for atoms at rest. Vzz is the tensor's principal value of largest size. A coupling is the size of eQVzz/h, for the isotope's tabulated quadrupole moment Q (Stone, IAEA, INDC(NDS)-0833, 2021). A site's number counts its element's sites in the structure's order."], "caution": "Some of these results are doubtful; see the notes after them.", "structure": {"cell": {"a": 9.968, "b": 3.676, "c": 6.651, "beta": 114.83}, "sites": [["Mg", "4i", 0.3866, 0, 0.2369], ["Pd", "2a", 0, 0, 0], ["Pd", "4i", 0.1296, 0, 0.4574], ["P", "4i", 0.3385, 0, 0.7968]], "relaxed_in": "r²SCAN", "starting_structure": "a calculated one from the Alexandria database"}, "values": {"sites": {"Mg": {"Vzz_1e21_V_per_m2": 0.82, "asymmetry": 0.08, "Vzz_axis": "at 83° to its shortest bond (to P)", "isotope": "25Mg", "quadrupole_coupling_size_MHz": 3.94, "highest_NQR_line_MHz": 1.18}, "Pd1": {"Vzz_1e21_V_per_m2": null}, "Pd2": {"Vzz_1e21_V_per_m2": null}, "P": {"Vzz_1e21_V_per_m2": 2.46, "asymmetry": 0.43}}}, "ground_state": {"method": "r²SCAN", "program": "dft", "energy_above_hull_meV_per_atom": 81, "magnetic_order": "none"}, "notes_on_the_results": {"notes": ["In 10²¹ V/m², Vzz comes out as +4.31 (asymmetry 0.84) at Pd1 and −3.18 (asymmetry 0.05) at Pd2. That isn't given as a value, since it's what is left of large parts that cancel, on which our codes have disagreed.", "At P, a coarser mesh of k-points may change the gradient by up to a quarter, or by 0.04 × 10²¹ V/m² where it is small.", "Where the asymmetry is near 1, Vzz's sign and axis say little."]}, "run_times": {"this_property": ["r²SCAN single point with electric field gradients, 2 runs (7 atoms): 19 s (1,728 k-points) and 30 s (3,900 k-points) on 16 vCPUs (Intel Xeon)."]}}